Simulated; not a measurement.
{"formula": "Mn2Te3Se", "space_group": "Pm", "property": "electric field gradients and quadrupole couplings", "method": {"name": "r²SCAN+rVV10", "program": "dft", "known_error": "In our tests on 74 crystals, none a known magnet or with a U, 83 quadrupole couplings lay typically 10% from the measured ones, but small ones can be far off, and in four salts with nearly degenerate d orbitals Fe's Mössbauer splittings were mostly 1.6 to 3 times too large."}, "notes": ["The gradients are for atoms at rest. Vzz is the tensor's principal value of largest size. A coupling is the size of eQVzz/h, for the isotope's tabulated quadrupole moment Q (Stone, IAEA, INDC(NDS)-0833, 2021). A site's number counts its element's sites in the structure's order.", "Spin–orbit coupling is left out, which can move the gradients at and beside Te. In our tests it moved some heavy elements' by next to nothing, and Bi's in Bi₂Se₃ by over half.", "At Te1, Te2, Te3 and Se, a coarser mesh of k-points may change the gradient by up to a quarter, or by 0.04 × 10²¹ V/m² where it is small.", "The gradients are those of the magnetic state, whose order, uneven filling of the orbitals or slight distortion can give a site a gradient or an asymmetry that the structure's symmetry forbids. Where it makes a site's atoms differ, the largest is given. An NQR line leaves out the hyperfine field of that order, which would split it.", "The remaining notes are on the crystal's structure and ground state.", "Without a U, r²SCAN+rVV10 can turn an insulating sulfide or selenide with moments into a metal, as r²SCAN did GaV₄S₈ in our tests, though most such metals had no gap in HSE06 either.", "r²SCAN+rVV10 can give a metal moments that are too large, or that the real one lacks, and can choose the wrong order.", "r²SCAN's large moments on Mn made several metals' volumes over 5% too large in our tests."], "caution": "Some of these results are doubtful; see the notes after them.", "values": {"sites": {"Mn1": {"Vzz_1e21_V_per_m2": -0.78, "asymmetry": 0.6, "Vzz_axis": "along b", "isotope": "55Mn", "quadrupole_coupling_size_MHz": 6.25, "highest_NQR_line_MHz": 1.77}, "Mn2": {"Vzz_1e21_V_per_m2": -0.65, "asymmetry": 0.62, "Vzz_axis": "along its bonds to Se and Te", "isotope": "55Mn", "quadrupole_coupling_size_MHz": 5.19, "highest_NQR_line_MHz": 1.46}, "Te1": {"Vzz_1e21_V_per_m2": -3.11, "asymmetry": 0.5}, "Te2": {"Vzz_1e21_V_per_m2": 7.38, "asymmetry": 0.9}, "Te3": {"Vzz_1e21_V_per_m2": 1.63, "asymmetry": 0.99}, "Se": {"Vzz_1e21_V_per_m2": 1.04, "asymmetry": 0.38}}}, "structure": {"cell": {"a": 5.896, "b": 3.817, "c": 6.643, "beta": 90.22}, "sites": [["Mn", "1a", 0, 0, 0], ["Mn", "1b", 0.0097, 0.5, 0.5256], ["Te", "1a", 0.2847, 0, 0.6792], ["Te", "1a", 0.7523, 0, 0.3467], ["Te", "1b", 0.2562, 0.5, 0.1822], ["Se", "1b", 0.7836, 0.5, 0.8429]], "relaxed_in": "r²SCAN+rVV10", "starting_structure": "a calculated one from the Open Quantum Materials Database"}, "ground_state": {"method": "r²SCAN+rVV10", "program": "dft", "energy_above_hull_meV_per_atom": 42, "magnetic_order": "ferromagnetic"}, "notes_on_the_results": {"notes": ["By Löwdin's projections, Mn1's d orbitals hold 5.48 electrons, and dxy + dx²−y² − (dxz + dyz)/2 − dz² is +0.01, with z along the axis of Vzz; Mn2's d orbitals hold 5.51 electrons, and dxy + dx²−y² − (dxz + dyz)/2 − dz² is +0.03, with z along the axis of Vzz. These counts move charge from anions to cations, so they compare only between sites with like neighbours, and to about 0.03 electron. A positive imbalance makes Vzz more positive, but uneven p orbitals, which aren't counted, often outweigh it.", "Where the asymmetry is near 1, Vzz's sign and axis say little."]}, "run_times": {"this_property": ["r²SCAN+rVV10 single point with electric field gradients, 2 runs (6 atoms, spin-polarised): 1.7 min (1,232 k-points) and 3.3 min (2,700 k-points) on 16 vCPUs (AMD EPYC).", "r²SCAN+rVV10 single point (6 atoms, 600 k-points, spin-polarised): 55 s on 16 vCPUs (AMD EPYC).", "Together these used 94 vCPU-minutes."]}}